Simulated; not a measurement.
{"formula": "Ta2Ru3In", "space_group": "P4/mmm", "property": "relaxed structure and formation energy", "method": {"name": "r²SCAN", "program": "dft", "known_error": "On alloys and other crystals with few anions or none in our tests, it missed measured formation enthalpies by 0.05 eV per atom and volumes by 1.5% on average. Its competing phases and elements may have used any of our builds. Put on one zero, their energies agreed within 0.13 meV per atom in nine of ten, but about one magnetic run in fifty ended in another state."}, "notes": ["A learned potential took the relaxation's first steps, and DFT finished it. No distortion of lower symmetry was looked for, except any that an order of spins or orbitals brings, so the crystal may be unstable against one.", "The values with spin–orbit coupling rest on a further run, with no atom moved and the spins started along c. All the others leave it out.", "The hull is built from a list of measured and predicted phases of these elements, in the same method. Most of those were relaxed by a learned potential and then loosely by DFT, which in a few left the potential's cell as it was.", "In our tests the cohesive energies of 22 transition metals missed by 0.4 eV per atom on average, and a compound carries its elements' errors in proportion.", "The states at the Fermi level are averaged over about 0.1 eV.", "A label such as Ru1 counts that element's sites, in the structure's order.", "The formation energy is relative to bcc Ta, hcp Ru and tetragonal In.", "Our list of phases has no other structure of this formula, so none was compared.", "The magnetic orders were compared without spin–orbit coupling, which is strong on Ru, and can change which is lowest."], "caution": "Some of these results are doubtful; see the notes after them.", "structure": {"cell": {"a": 3.179, "c": 9.483}, "sites": [["Ta", "2g", 0, 0, 0.1655], ["Ru", "1c", 0.5, 0.5, 0], ["Ru", "2h", 0.5, 0.5, 0.3189], ["In", "1b", 0, 0, 0.5]], "relaxed_in": "r²SCAN", "before_relaxation": {"source": "a calculated one from the Alexandria database", "space_group": "P4/mmm", "cell": {"a": 3.206, "c": 9.524}, "sites": [["Ta", "2g", 0, 0, 0.1647], ["Ru", "1c", 0.5, 0.5, 0], ["Ru", "2h", 0.5, 0.5, 0.3181], ["In", "1b", 0, 0, 0.5]]}}, "values": {"formation_energy_eV_per_atom": -0.398, "energy_above_hull_meV_per_atom": 33, "cohesive_energy_eV_per_atom": 6.6, "band_gap_eV": 0.0, "states_at_fermi_level_per_eV_per_atom": 0.49, "unenhanced_sommerfeld_coefficient_mJ_per_K2_per_mol_of_atoms": 1.16, "density_g_per_cm3": 13.51, "volume_Å3_per_atom": 15.98, "magnetic_order": "ferromagnetic", "kind_of_order_is_decided_in_this_method": false, "net_moment_μB_per_formula_unit": 0.37, "formation_energy_with_spin_orbit_eV_per_atom": -0.405, "band_gap_with_spin_orbit_eV": 0.0, "states_at_fermi_level_with_spin_orbit_per_eV_per_atom": 0.51, "dimensions_of_bonding": 3, "is_polar": false, "nearest_neighbours_Å": {"Ta–Ru": 2.68, "Ru–In": 2.83}, "neighbours": {"Ta": "8 Ru (4 at 2.68 and 4 at 2.74 Å), 5 Ta (1 at 3.14 and 4 at 3.18 Å) and 1 In at 3.17 Å", "Ru1": "8 Ta at 2.74 Å and 6 Ru (2 at 3.02 and 4 at 3.18 Å)", "Ru2": "4 Ta at 2.68 Å, 4 In at 2.83 Å and 5 Ru (1 at 3.02 and 4 at 3.18 Å)", "In": "8 Ru at 2.83 Å, 2 Ta at 3.17 Å and 4 In at 3.18 Å"}, "lowest_mixture_of_other_formulas": [{"formula": "Ru2TaIn", "space_group": "Fm-3m", "share_of_atoms": 0.667, "formation_energy_eV_per_atom": -0.432, "structure_is_from": "the Materials Project"}, {"formula": "TaRu", "space_group": "P2/m", "share_of_atoms": 0.333, "formation_energy_eV_per_atom": -0.429, "structure_is_from": "our own calculations"}], "energy_above_that_mixture_meV_per_atom": 33}, "notes_on_the_results": {"notes": ["The magnetic order is undecided, since the lowest states are too close to rank with confidence. DFT often gives a metal weak moments that the real one lacks, so this one's may not be real."]}, "run_times": {"relaxation_and_ground_state": ["The learned potential PET-MAD, first guess at the structure, which DFT may not use (6 atoms): 15 s on 4 vCPUs (AMD EPYC).", "r²SCAN single point, 9 runs: from 6 s (6 atoms, 324 k-points, light settings) to 38 s (12 atoms, 200 k-points, spin-polarised, light settings) on 4 vCPUs (AMD EPYC), summing to 2.5 min.", "r²SCAN single point, 2 runs (spin-polarised): 14 s (12 atoms, 484 k-points) and 28 s (24 atoms, 96 k-points, light settings) on 16 vCPUs (AMD EPYC).", "r²SCAN relaxation, 3 runs (spin-polarised): from 11 s (6 atoms, 968 k-points, 3 steps) to 18 s (12 atoms, 484 k-points, 3 steps) on 16 vCPUs (AMD EPYC), summing to 41 s.", "r²SCAN single point, 2 runs (12 atoms, spin-polarised, light settings): 33 s (192 k-points) and 36 s (200 k-points) on 4 vCPUs (AMD EPYC).", "r²SCAN single point (24 atoms, 96 k-points, spin-polarised, light settings): 42 s on 16 vCPUs (AMD EPYC).", "r²SCAN single point with band energies (6 atoms, 968 k-points, bands at 234 k-points, spin-polarised): 11 s on 16 vCPUs (AMD EPYC).", "r²SCAN single point with density of states (6 atoms, 243 k-points, 1,944-point k-mesh for the density of states, spin-polarised): 18 s on 4 vCPUs (AMD EPYC).", "r²SCAN+SOC single point with density of states (6 atoms, 243 k-points, 1,944-point k-mesh for the density of states): 30 s on 16 vCPUs (AMD EPYC).", "Together these used 61 vCPU-minutes."]}}